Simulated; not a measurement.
{"formula": "Cs2K3TlF6", "space_group": "C2/m", "property": "orbital make-up of the electronic states", "method": {"name": "r²SCAN, with Löwdin's projections of the states", "program": "our DFT code", "known_error": "In our tests on 61 crystals, our DFT code and VASP agreed within 0.05 eV on a centre and 1 point on a share nine times in ten, but another choice of orbitals often changes a share by 10 to 60% of itself, and typically moves a centre by 0.1 eV, or by 0.3 for an early metal's d and 0.7 for a metal's p."}, "notes": ["Our DFT code projects the states on free atoms' orbitals, made orthogonal by Löwdin's method, and our own script averages over energy, so counts and shares are approximate.", "A shell's centre is the mean energy of the middle 80% of its filled states, over all its element's atoms, and its marks are the means around their 10% and 90% points. Its count includes its share of the bonds, so a formally empty shell has one too.", "What a shell has below the lowest energy that is counted, as in the 2s bands of N, O and F, is left out, so its count can be short.", "Energies are from the valence-band top, and states are counted down to −12 eV, or −17 for Cs 5p, K 3p and Tl 6s. A shell may have gaps between its marks, so its centre is a mean and needn't be a level. Weight in a distant band can pull a mark far out, and the centre too.", "The shares of the highest filled and the lowest empty state are means over any states that are degenerate with them. Those within 0.3 eV can differ, since a flatter band nearby can outweigh that state.", "The rest of the states lies in shells that aren't named, such as most elements' outer s, or in no orbital, as between the atoms. Most metals' empty p shells aren't projected on, so their neighbours' counts and shares take in part of that weight.", "The empty d shell of Cs isn't projected on, so the other atoms' shares take in part of that weight.", "These states are calculated without spin–orbit coupling, which would split Cs 5p and Tl 6p.", "The remaining notes are on the crystal's structure and ground state.", "Without spin–orbit coupling, the gap in r²SCAN of a halide of Tl or Pb is typically about 10% too narrow.", "With spin–orbit coupling a gap in r²SCAN is usually too narrow, so it needn't be nearer the real one than the gap without."], "structure": {"cell": {"a": 17.279, "b": 3.938, "c": 7.952, "beta": 103.54}, "sites": [["Cs", "4i", 0.3335, 0, 0.1704], ["K", "2a", 0, 0, 0], ["K", "4i", 0.3357, 0, 0.6655], ["Tl", "2c", 0, 0, 0.5], ["F", "4i", 0.1576, 0, 0.1017], ["F", "4i", 0.1675, 0, 0.5602], ["F", "4i", 0.4939, 0, 0.7529]], "relaxed_in": "r²SCAN", "starting_structure": "a calculated one from the Alexandria database"}, "values": {"filled_shells": {"Cs 5p": {"electrons_per_atom": 5.9, "centre_eV": -6.19, "lower_mark_eV": -6.7, "upper_mark_eV": -5.1}, "K 3p": {"electrons_per_atom": 6.0, "centre_eV": -10.92, "lower_mark_eV": -11.1, "upper_mark_eV": -10.8}, "Tl 6s": {"electrons_per_atom": 1.8, "centre_eV": -2.58, "lower_mark_eV": -3.8, "upper_mark_eV": -0.1}, "Tl 6p": {"electrons_per_atom": 0.5, "centre_eV": -2.29, "lower_mark_eV": -6.4, "upper_mark_eV": -1.6}, "F 2p": {"electrons_per_atom": 5.8, "centre_eV": -1.46, "lower_mark_eV": -2.0, "upper_mark_eV": -1.0}}, "shares_within_0.3_eV_of_the_valence_band_top_percent": {"F 2p": 63, "Tl 6s": 33, "the rest": 3}, "shares_within_0.3_eV_of_the_conduction_band_bottom_percent": {"Tl 6p": 76, "F 2p": 10, "Tl 6s": 1, "the rest": 13}, "shares_of_the_highest_filled_state_percent": {"F 2p": 59, "Tl 6s": 40, "the rest": 1}, "shares_of_the_lowest_empty_state_percent": {"Tl 6p": 75, "F 2p": 11, "the rest": 14}}, "ground_state": {"method": "r²SCAN", "program": "our DFT code", "energy_above_hull_meV_per_atom": 31, "magnetic_order": "none"}, "notes_on_the_results": {"notes": ["The highest energy at which Cs 5p holds most of the states is −5.57 eV, and the next band begins 1.65 eV above that. The highest energy at which K 3p holds most of the states is −10.67 eV, and the next band begins 1.35 eV above that."]}, "run_times": {"this_property": ["Our DFT code, r²SCAN single point with density of states (12 atoms, 196 k-points, 1,575-point k-mesh for the density of states): 28 s on 16 vCPUs (AMD EPYC)."]}}